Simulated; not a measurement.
{"material": "amorphous Si₆₇Y₂₆Ti₇ oxide", "family": "silicate, aluminate and oxynitride glasses", "design": {"Al": 0, "Mg": 0, "Sr": 0, "La": 0, "Y": 26, "Sc": 0, "Ta": 0, "Ti": 7, "nitrogen": 0}, "nominal_atomic_percent": {"Si": 23.34, "Y": 9.06, "Ti": 2.44, "O": 65.16}, "method": "A learned potential (a NEP fitted to r²SCAN) cooled 16 melts of about 399 atoms from 3894 K at 7 K/ps in LAMMPS. Anions were kept from pairing in the melts, and any percentage of N in the name is of the anions. The densities and neighbours are the potential's, at 300 K, over the 16 that stayed amorphous. The mean coordination counts the anions around a cation, which lie within 2.1 Å of Si, 2.55 Å of Ti and 3 Å of Y. The neighbours are counted in the same way. The rest are means over small cells, which the potential quenched faster. r²SCAN in the DFT code relaxed the atoms without spin, in a cell whose volume the potential had set, and HSE06 was run on the result. A gap lies between a cell's highest filled and lowest empty levels at Γ, so tail and defect states count. The formation energy is from the elements' crystals and O₂ and N₂ molecules, with no correction. The quench is many orders of magnitude faster than any real melt's, and the glass has no hydrogen or pores, so a deposited film may be denser or lighter. This composition may crystallise or unmix when it is really melted.", "check_against_measurements": {"summary": "This method's density was compared with 56 measurements on bulk silicate, aluminate and oxynitride glasses, of which 23 were new after the potential's last refit. It was 4% low on average and 11% low at worst, in the only glass with Ta, and a change between two glasses was off by 3.7% (root mean square). Only one glass had Ti, and every one with nitrogen also had Mg, Sr, Sc, Y or La. The number density is the same quantity over the known mean mass, so it has the same errors. No deposited film was compared, and nor was any gap, formation energy or coordination number.", "properties": {"density": {"bar": "met", "least_change_taken_as_resolved": "8%"}, "number density": {"bar": "met", "least_change_taken_as_resolved": "8%"}}}, "density_g_per_cm3": {"mean": 3.026, "standard_error": 0.014}, "atoms_per_nm3": {"mean": 69.563, "standard_error": 0.309}, "mean_coordination": {"mean": 4.663, "standard_error": 0.01}, "formation_energy_ev_per_atom": {"mean": -3.138, "standard_error": 0.012}, "r2scan_gap_ev": {"mean": 3.74, "standard_error": 0.146}, "hse06_gap_ev": {"mean": 5.104, "standard_error": 0.147}, "each_glass_density_g_per_cm3": [3.096, 3.056, 2.997, 2.97, 3.039, 3.067, 3.039, 3.009, 3.047, 2.97, 2.988, 3.141, 2.978, 2.957, 3.098, 2.967], "neighbours": {"Si": {"O": {"number": 4.004, "distance_angstrom": 1.629}}, "Ti": {"O": {"number": 4.622, "distance_angstrom": 1.902}}, "Y": {"O": {"number": 6.374, "distance_angstrom": 2.363}}}, "small_cells": {"asked": 6, "relaxed": 6, "with_hse06": 6, "whose_relaxation_ended_early": 0, "with_crystalline_order": 0}, "run_times": ["a learned potential's quench at 7 K/ps in LAMMPS, 4 melts to a run, 4 runs (399 atoms): 3,159 to 3,366 s each on 4 vCPUs (AMD EPYC).", "a learned potential's quench of 6 small cells in LAMMPS (83 atoms): 234 s on 4 vCPUs (AMD EPYC).", "r²SCAN relaxation, 6 runs (78 to 83 atoms): 34 to 71 s each on 16 vCPUs (AMD EPYC, Intel Xeon).", "r²SCAN single point, 6 runs (78 to 83 atoms): 8 to 26 s each on 16 vCPUs (Intel Xeon).", "HSE06 single point, 6 runs (78 to 83 atoms): 13 to 39 s each on 16 vCPUs (AMD EPYC, Intel Xeon)."]}